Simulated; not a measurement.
{"material": "Re(0001) on BaF₂(111) (fluorite structure)", "family": "metal films on oxides and halides", "design": {"metal": "Re(0001)", "substrate": "BaF2(111)"}, "interface": "Re(0001) on BaF₂(111) (fluorite structure)", "metal_structure": "hcp", "model": "A clean film on a clean face, at 0 K. It is strained to a common cell with at least six of its atoms to a layer, and never to a smaller one or a multiple of that, even where the two lattices match, so it usually meets the face at many different sites. The work of adhesion is the work to part them, or twice the metal's surface energy if that is less. The contact angle follows from it by the Young–Dupré equation.", "method": "r²SCAN+rVV10 with PAW at 450 eV, in the DFT code. The learned potential PET-MAD searched for the face's reconstruction and the film's placing, and DFT relaxed the lowest that it found, with the ceramic's lower half held and the film's outer layers rigid. There is no dipole correction. Each material's crystal and surface energy, and an insulator's band edges, were calculated once beforehand, and aren't among this design's timed runs.", "check_against_measurements": {"summary": "The work of adhesion was compared with published wetting, mostly read at second hand (Harding 1970, Ogino 1973, Li 1992, Gladkikh 2015, and others). Nearly all is of liquid drops, whose works were divided by 0.78, the median ratio of the liquids' measured tensions to the calculated surface energies. On 46 pairs, changes were 0.73 J/m² off, against 0.84 for predicting none, but changes of substrate alone were no better than predicting none, and Fe, Co and Ni on silica came out about 1 J/m² too low. So the least change is supported only for a change of metal. A single contact angle, fitted to all pairs, does better, at 0.60. Pairs that reacted in the laboratory were left out, though some are allowed here, such as Ti on MgO. The angle was not scored, and the height and the barrier are unchecked. Three pairs that were found later, on Y₂O₃ and BaTiO₃, were missed by 0.4 to 0.6 J/m², and leave those figures nearly as they are. Only 16 of the listed crystals were compared, so the rest are unchecked, as are films of Sb, Bi and compounds.", "properties": {"work of adhesion": {"bar": "missed, with an error in a change of 0.73 J/m² where at most 0.45 was allowed, and 73% of signs right where 80% were needed", "least_change_taken_as_resolved": "0.8 J/m²"}}, "failed": {"a work of adhesion's change between two substrates": "an error in a change of 0.68 J/m², against a bar of 0.45 and 0.60 for predicting no change"}}, "known_limit": "The work to part is the strained film's, while the metal's surface energy is the unstrained one. The contact angle, the cap on the work of adhesion and any interface energy therefore mix the two, and may be biased where the strain changes the film's area by over 5%, as it does in this cell. The size of that bias wasn't calculated.", "work_of_adhesion_J_per_m2": 0.64, "work_to_part_J_per_m2": 0.64, "work_to_part_before_sides_relax_J_per_m2": 0.79, "work_to_part_by_PET_MAD_J_per_m2": 0.59, "given_back_as_sides_relax_J_per_m2": {"film": 0.09, "ceramic": 0.07}, "contact_angle_degrees": 143, "metal_surface_energy_J_per_m2": 3.21, "ceramic_surface_energy_mean_of_both_faces_J_per_m2": 0.43, "first_layer_above_highest_ceramic_atom_angstrom": 2.36, "first_layer_to_nearest_ceramic_atom": {"Re–F": {"least_angstrom": 2.38, "mean_angstrom": 2.89, "film_atoms": 7, "film_atoms_near_the_least": 3, "near_means_within_angstrom": 0.35}, "Re–Ba": {"least_angstrom": 3.47, "mean_angstrom": 3.7, "film_atoms": 7, "film_atoms_near_the_least": 6, "near_means_within_angstrom": 0.35}}, "in_the_top_angstrom_of_a_cell_of_the_bare_face": "1 F and 1 Ba", "area_angstrom2": 49.3, "film_principal_strains": [0.0362, 0.0362], "angle_as_laid_between_film_shortest_in_plane_bond_and_face_shortest_repeat_degrees": 10.9, "k_mesh": [4, 4, 1], "electron_barrier_with_HSE06_edges_eV": 3.04, "ceramic_HSE06_gap_on_its_mesh_eV": 8.87, "barrier_range_over_the_middle_atoms_eV": 0.08, "barrier_definition": "The bulk's HSE06 conduction edge, lined up on the electrostatic potential at the slab's middle atoms, less the slab's r²SCAN+rVV10 Fermi level. The range is the span of those atoms' line-ups. That span is between single sites of a thin, relaxed slab, and isn't the mean's error. In 173 test designs the innermost atoms alone moved the mean by at most about 0.25 eV.", "bulk_HSE06_and_r2SCAN_edges_seconds_on_16_CPUs": 5, "structure_relaxed_by_PET_MAD": {"cell_angstrom": [[0.0, 7.546, 0.0], [-6.535, -3.773, 0.0], [0.0, 0.0, 28.819]], "elements": ["F", "F", "F", "Ba", "Ba", "Ba", "F", "F", "F", "F", "F", "F", "Ba", "Ba", "Ba", "F", "F", "F", "F", "F", "F", "Ba", "Ba", "Ba", "F", "F", "F", "Re", "Re", "Re", "Re", "Re", "Re", "Re", "Re", "Re", "Re", "Re", "Re", "Re", "Re", "Re", "Re", "Re", "Re", "Re", "Re", "Re", "Re", "Re", "Re", "Re", "Re", "Re", "Re"], "positions_angstrom": [[-6.53, -1.258, 5.5], [-4.351, 2.515, 5.5], [-2.173, 6.288, 5.5], [-2.176, 1.257, 6.322], [-6.533, 1.257, 6.322], [-4.355, 5.03, 6.322], [-4.351, 0.0, 7.232], [-2.172, 3.774, 7.232], [-6.529, 3.774, 7.232], [-2.177, 1.259, 8.972], [-6.534, 1.259, 8.972], [-4.355, 5.032, 8.972], [-4.357, -0.0, 9.886], [-2.178, 3.773, 9.886], [0.0, 0.0, 9.886], [-6.514, -1.27, 10.863], [-4.378, 2.509, 10.862], [-2.173, 6.312, 10.86], [-4.358, 0.001, 12.696], [-2.18, 3.776, 12.576], [-6.542, 3.774, 12.683], [-6.536, -1.284, 13.501], [-4.388, 2.529, 13.501], [-2.159, 6.299, 13.5], [-2.261, 1.675, 14.601], [-6.837, 0.994, 14.598], [-3.988, 4.906, 14.596], [-10.036, 1.121, 16.75], [-5.319, 2.721, 16.875], [-8.079, 3.266, 16.876], [-4.363, 7.564, 16.864], [-6.227, 5.385, 16.877], [-9.021, 5.878, 16.754], [-7.108, 0.604, 16.755], [-8.402, 1.607, 18.838], [-10.252, -0.505, 18.836], [-6.539, 3.789, 18.925], [-9.34, 4.356, 18.88], [-4.649, 5.932, 18.879], [-7.5, 6.493, 18.84], [-5.628, 1.081, 18.881], [-9.962, 1.095, 21.094], [-5.294, 2.712, 21.094], [-8.094, 3.251, 21.094], [-4.36, 7.563, 21.094], [-6.227, 5.407, 21.094], [-9.028, 5.946, 21.094], [-7.161, 0.556, 21.094], [-8.406, 1.634, 23.319], [-10.273, -0.522, 23.319], [-6.538, 3.79, 23.319], [-9.339, 4.329, 23.319], [-4.671, 5.946, 23.319], [-7.472, 6.485, 23.319], [-5.605, 1.095, 23.319]]}, "structure_relaxed_by_DFT": {"cell_angstrom": [[0.0, 7.546, 0.0], [-6.535, -3.773, 0.0], [0.0, 0.0, 28.819]], "elements": ["F", "F", "F", "Ba", "Ba", "Ba", "F", "F", "F", "F", "F", "F", "Ba", "Ba", "Ba", "F", "F", "F", "F", "F", "F", "Ba", "Ba", "Ba", "F", "F", "F", "Re", "Re", "Re", "Re", "Re", "Re", "Re", "Re", "Re", "Re", "Re", "Re", "Re", "Re", "Re", "Re", "Re", "Re", "Re", "Re", "Re", "Re", "Re", "Re", "Re", "Re", "Re", "Re"], "positions_angstrom": [[-6.53, -1.258, 5.5], [-4.351, 2.515, 5.5], [-2.173, 6.288, 5.5], [-2.176, 1.257, 6.322], [-6.533, 1.257, 6.322], [-4.355, 5.03, 6.322], [-4.351, 0.0, 7.232], [-2.172, 3.774, 7.232], [-6.529, 3.774, 7.232], [-2.177, 1.259, 8.972], [-6.534, 1.259, 8.972], [-4.355, 5.032, 8.972], [-4.357, 0.0, 9.886], [-2.178, 3.773, 9.886], [0.0, 0.0, 9.886], [-6.525, -1.262, 10.808], [-4.366, 2.512, 10.807], [-2.178, 6.302, 10.808], [-4.355, 0.009, 12.604], [-2.178, 3.78, 12.531], [-6.533, 3.781, 12.574], [-6.531, -1.275, 13.47], [-4.378, 2.536, 13.47], [-2.156, 6.314, 13.47], [-2.237, 1.454, 14.4], [-6.669, 1.12, 14.397], [-4.158, 5.0, 14.398], [-10.036, 1.118, 16.682], [-5.294, 2.713, 16.816], [-8.086, 3.261, 16.817], [-4.354, 7.565, 16.81], [-6.214, 5.405, 16.816], [-8.999, 5.866, 16.682], [-7.094, 0.617, 16.682], [-8.407, 1.61, 18.767], [-10.234, -0.513, 18.765], [-6.53, 3.794, 18.846], [-9.33, 4.361, 18.821], [-4.639, 5.933, 18.821], [-7.484, 6.512, 18.766], [-5.624, 1.086, 18.821], [-9.96, 1.096, 21.035], [-5.291, 2.713, 21.035], [-8.092, 3.252, 21.035], [-4.358, 7.564, 21.035], [-6.225, 5.408, 21.035], [-9.026, 5.947, 21.035], [-7.159, 0.557, 21.035], [-8.404, 1.635, 23.26], [-10.271, -0.521, 23.26], [-6.536, 3.791, 23.26], [-9.337, 4.33, 23.26], [-4.669, 5.947, 23.26], [-7.47, 6.486, 23.26], [-5.603, 1.096, 23.26]]}, "run_times": ["search of a film's placings with PET-MAD (55 atoms): 58 s on 16 vCPUs (AMD EPYC).", "r²SCAN+rVV10 relaxation of a slab, 5 runs (27 to 55 atoms): 23 to 118 s each on 16 vCPUs (AMD EPYC).", "r²SCAN+rVV10 levels of a slab (55 atoms): 35 s on 16 vCPUs (AMD EPYC)."]}